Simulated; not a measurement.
{"formula": "Nd3Se4", "space_group": "I-43d", "property": "optical response and colour of a metal", "method": {"name": "r²SCAN+rVV10", "program": "our DFT code", "known_error": "In our tests on 21 metals, its reflectance near 633 nm missed the measured one by 4 percentage points in the median, but by 19 to 28 in copper, TiN and AuAl₂, and in an earlier test by 38 in VN."}, "notes": ["The spectrum is that of independent particles, without local fields or spin–orbit coupling. The free electrons' damping isn't calculated, but taken as 0.1 eV. The transitions between bands are smeared by 0.1 eV, and their lifetimes, which would smooth peaks and dips, are left out.", "A reflectance is a flat surface's at normal incidence, and the colour is that of its mirror reflection in daylight. They and ε are means over polarisations. The film is free-standing and has that mean ε, and the sunlight is AM1.5G. The sphere is far smaller than the wavelength, and a value for a range is a mean over photon energy.", "The 4f electrons of Nd are held in the core, so every transition from or to them is missing.", "The lowest plasmon is taken as the first energy at which ε₁ rises through zero with an ε₂ under 2, or under 5 if that zero is sharp. The strongest peak of energy loss can lie far higher. Over 8 eV ε₁ often grazes zero, so the plasmon can be many eV wide, and another zero could have counted. Its energy hasn't been tested against measurement.", "The remaining notes are on the crystal's structure and ground state.", "Nd is calculated as trivalent, with its 4f electrons held in the core, so their moment and levels are left out. Its PAW file is pslibrary's, regenerated with an added f projector that was set by agreement with VASP."], "values": {"unscreened_plasma_energy_of_free_electrons_eV": 2.47, "lowest_plasmon_eV": 16.15, "interband_onset_eV": null, "reflectance_percent": {"450 nm": 31, "550 nm": 20, "633 nm": 19, "650 nm": 19}, "permittivity_at_633_nm": {"ε1": 5.3, "ε2": 2.8}, "interband_ε2": {"0.5 eV": 11, "0.75 eV": 3.3, "1 eV": 7.5, "1.25 eV": 6.1, "1.5 eV": 2.8, "2 eV": 2.6, "3 eV": 6.1, "5 eV": 10}, "colour_CIELAB": {"L*": 53, "a*": 5, "b*": -15, "C*": 16}, "sunlight_absorbed_by_an_opaque_piece_percent": 70, "daylight_through_a_10_nm_film_percent": 75, "absorption_of_a_small_sphere_in_water_um2_per_um3": {"400 to 700 nm": 4.7, "700 to 1350 nm": 10}, "mean_interband_ε2_from_800_to_2500_nm": 5.7}, "structure": {"cell": {"a": 8.892}, "sites": [["Nd", "12a", 0.375, 0, 0.25], ["Se", "16c", 0.0743, 0.0743, 0.0743]], "relaxed_in": "r²SCAN+rVV10", "starting_structure": "a calculated one from the Materials Project"}, "ground_state": {"method": "r²SCAN+rVV10", "program": "our DFT code", "energy_above_hull_meV_per_atom": 29, "magnetic_order_without_4f_moments": "none"}, "notes_on_the_results": {"notes": ["The mean ε₁ first rises through zero at 0.85 eV, but with an ε₂ of 5.0 that is too damped to count as a plasmon. With such a loss a zero counts only if its width is under a fifth of its energy, and this one's width is 0.22 eV, which depends on the assumed damping. The lowest zero that is sharp, or has little loss, is the plasmon at 16.15 eV.", "Up to 8 eV, the mean ε₂ of the transitions between bands has local peaks of 10 at 1.1 eV, 4.0 at 1.7 eV, 9.3 at 3.2 eV and 13 at 4.4 eV. It is already over 1 at 0.3 eV, the lowest energy that is looked at, so no onset is given. A clear window, in which it stays under 1 just above the plasmon, is looked for only where the plasmon lies under 5 eV.", "Between 0.5 and 5 eV, a small sphere of it in water absorbs with its most prominent peak at 1.29 eV, where its cross-section for each volume is 21 μm² per μm³ and ε is −0.61 + 4.9i. By 5 eV that cross-section has risen further, to 36. The sphere's plasmon needs ε₁ near −3.5 and a small ε₂.", "The remaining notes are on the crystal's structure and ground state.", "An estimate puts this formula's other structure higher. It rests on a stored DFT result in VASP's r²SCAN, shifted by a fit to the scale of our DFT code's r²SCAN+rVV10. Only the shift depends on a structure that a learned potential relaxed."]}, "run_times": {"this_property": ["Our DFT code, r²SCAN+rVV10 single point with independent-particle optics (14 atoms, 6×6×6 k-mesh, 127 empty bands, k·p interpolation between the k-points): 23 min on 4 vCPUs (AMD EPYC)."]}}